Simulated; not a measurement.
{"material": "I4/mmm WSi₂(001) on Cmcm TiSi₂(010)", "family": "joints between two conductors", "design": {"substrate": "TiSi2 Cmcm", "film": "WSi2", "fit": 1}, "method": "One abrupt interface between two stoichiometric slabs in vacuum, at 0 K, with the film strained to the substrate. Indices are on the axes of each space group's standard setting. Each crystal was relaxed beforehand in r²SCAN+rVV10 in VASP. The learned potential PET-MAD ranked its faces and endings, and with D3 chose the arrangement, and but for magnetic metals and some other magnets set the film's thinning and inner displacements and each slab's far face, which DFT holds as they are. r²SCAN+rVV10 in our DFT code (PAW, 480 eV, dipole correction) relaxed up to 6 Å on each side of the interface, and the same atoms of each slab alone, for up to three pairs of endings. The values are those of the pair with the highest work of separation less the cost of its two cuts, which is the potential's less what the bare slabs gain in DFT.", "check_against_measurements": {"summary": "The works were compared with published values for 30 pairs. The 6 pairs of solid elements, whose values rest on estimated surface energies, were 0.27 J/m² off (root mean square), but the 24 of a metal on a carbide, nitride or boride, mostly measured as liquid drops and then raised by 28% (the median by which the solid metals' calculated surface energies exceed their liquids' measured surface tensions), were 1.3 J/m² too high on average, and their differences hardly beat predicting none (1.15 against 1.26 J/m²). The work functions of 41 faces, nearly all of elements, were 0.31 eV off, and 0.11 eV too low on average. Works between other compounds, and the distance, are unchecked. About a fifth of the library was added after this comparison: most of its magnets, ordered alloys and semimetals, every crystal of over 24 atoms, and those with Pr, Nd or a noble gas.", "properties": {"work of separation": {"bar": "missed, with an error in a change of 1.18 J/m², against a bar of 0.45 and 1.44 for predicting no change", "least_change_taken_as_resolved": "1.45 J/m²"}, "contact potential": {"bar": "missed, with an error in a change of 0.41 eV, against a bar of 0.30 and 0.82 for predicting no change", "least_change_taken_as_resolved": "0.45 eV"}}}, "warnings": ["Nothing tests how far the two crystals would react in time, or whether this interface could be grown. Other faces, endings or oxygen contents can give very different values."], "substrate": {"formula": "TiSi2", "space_group": "Cmcm", "lattice_lengths_A": [3.522, 13.501, 3.563], "face": "(010)", "cells_in_the_ending": 1, "outer_planes_before_relaxing": "Ti, Si at 0.6 Å, Si at 2.2 Å, Ti at 2.8 Å", "on_the_relaxed_bare_face": "each element's outermost atom lies at a depth of 0.0 Å for Si and 0.1 Å for Ti", "bare_work_function_eV": 3.8}, "film": {"formula": "WSi2", "space_group": "I4/mmm", "lattice_lengths_A": [3.204, 3.204, 7.795], "face": "(001)", "cells_in_the_ending": 1, "outer_planes_before_relaxing": "Si, W at 1.3 Å, Si at 2.6 Å", "on_the_relaxed_bare_face": "each element's outermost atom lies at a depth of 0.0 Å for Si and 1.2 Å for W", "note": "The lattice lengths are the unstrained crystal's, and the bare levels the strained film's.", "bare_work_function_eV": 4.64}, "fit": "5 cells of WSi₂(001) on 4 of TiSi₂(010), with [2-10] along [100], in 50.2 Å² and 93 atoms; the film is strained by −0.5% and −1.7% in the plane and +0.6% along its normal", "values": {"work_of_separation_J_per_m2": 3.44, "shortest_distance_across_A": 2.36, "contact_potential_eV": 0.84}, "standard_errors": {}, "definitions": {"work_of_separation_J_per_m2": "The energy to part the interface into two relaxed slabs, with the film still strained.", "shortest_distance_across_A": "The shortest distance between an atom of the substrate and one of the film.", "contact_potential_eV": "The film's work function less the substrate's, on the bare faces that join."}, "search": ["the learned potential PET-MAD, with D3's dispersion, relaxed 30 placings of 3 pairs of endings, and has a work of separation of 3.47 J/m² for this one", "TiSi₂ ends, before relaxing and in one cell of its face, in Ti, Si at 0.6 Å, Si at 2.2 Å, Ti at 2.8 Å", "WSi₂ ends, before relaxing and in one cell of its face, in Si, W at 1.3 Å, Si at 2.6 Å"], "other_endings": ["in the same DFT with TiSi₂ ending in Si, Ti at 0.6 Å, Si₂ at 2.6 Å, which ranks 0.43 J/m² behind: contact potential +0.42 eV and work of separation 2.85 J/m², with a bare work function of 4.22 eV for TiSi₂ and Si–Si nearest across (its joined cell's furthest atom, of Si, moved 0.48 Å)", "in the same DFT with TiSi₂ ending in Si₂, Ti at 2.0 Å, Si at 2.6 Å, which ranks 0.72 J/m² behind: contact potential −0.66 eV and work of separation 2.67 J/m², with a bare work function of 5.30 eV for TiSi₂ and Si–Si nearest across (its joined cell's furthest atom, of Si, moved 0.24 Å)"], "bonding": "shortest distance across 2.36 Å (Si–Ti, the film's atom first); contacts within 1.17 times their covalent radii and 0.7 Å of both atoms' shortest: Si–Ti 15.9 per nm² at 2.36–3.05 Å, Si–Si 4.0 per nm² at 2.54–2.57 Å, W–Ti 2.0 per nm² at 3.21 Å", "structure": {"cell_A": [[7.045, 0.0, 0.0], [0.0, 7.127, 0.0], [0.0, 0.0, 38.4]], "symbols": "Si Si Ti Si Si Ti Si Si Ti Si Si Ti Si Si Ti Si Si Ti Si Si Ti Si Si Ti Si Si Ti Si Si Ti Si Si Ti Si Si Ti Si Si Ti Si Si Ti Si Si Ti Si Si Ti Si W Si Si W Si Si W Si Si W Si Si W Si Si W Si Si W Si Si W Si Si W Si Si W Si Si W Si Si W Si Si W Si Si W Si Si W Si", "substrate_atoms": 48, "positions_from_the_learned_potential_A": [[7.04, 0.89, 7.35], [1.76, 2.68, 7.36], [1.76, 0.89, 9.38], [7.04, 2.67, 9.86], [3.52, 0.89, 11.48], [1.76, 2.67, 12.1], [1.76, 0.89, 14.05], [7.04, 2.68, 14.08], [7.03, 0.9, 16.03], [1.76, 2.68, 16.65], [1.67, 0.92, 18.21], [3.55, 2.59, 18.81], [7.04, 4.46, 7.35], [1.76, 6.24, 7.36], [1.76, 4.46, 9.38], [7.04, 6.24, 9.86], [3.52, 4.45, 11.48], [1.76, 6.24, 12.1], [1.76, 4.46, 14.05], [7.04, 6.23, 14.08], [7.04, 4.44, 16.05], [1.73, 6.23, 16.61], [1.84, 4.43, 18.24], [3.47, 6.39, 18.55], [3.52, 0.89, 7.35], [5.28, 2.68, 7.36], [5.28, 0.89, 9.38], [3.52, 2.67, 9.86], [7.04, 0.89, 11.48], [5.28, 2.67, 12.1], [5.29, 0.89, 14.05], [3.52, 2.67, 14.08], [3.52, 0.9, 16.04], [5.28, 2.67, 16.71], [5.37, 0.86, 18.31], [7.03, 2.71, 18.79], [3.52, 4.46, 7.35], [5.28, 6.24, 7.36], [5.28, 4.46, 9.38], [3.52, 6.24, 9.86], [7.04, 4.45, 11.48], [5.28, 6.24, 12.1], [5.28, 4.46, 14.05], [3.52, 6.24, 14.08], [3.53, 4.45, 16.03], [5.31, 6.24, 16.66], [5.2, 4.49, 18.32], [0.06, 6.1, 18.79], [5.11, 2.96, 31.05], [5.81, 5.1, 29.75], [5.11, 2.96, 28.5], [5.81, 5.1, 27.19], [5.11, 2.96, 25.89], [5.81, 5.1, 24.59], [5.11, 2.96, 23.29], [5.85, 5.12, 22.07], [5.18, 3.03, 20.72], [6.52, 0.11, 31.05], [0.18, 2.25, 29.75], [6.52, 0.11, 28.5], [0.17, 2.25, 27.19], [6.51, 0.11, 25.89], [0.17, 2.25, 24.59], [6.51, 0.13, 23.27], [0.16, 2.28, 22.02], [6.47, 0.29, 20.72], [2.29, 1.53, 31.05], [2.99, 3.67, 29.75], [2.29, 1.53, 28.5], [2.99, 3.67, 27.19], [2.29, 1.54, 25.89], [2.99, 3.67, 24.59], [2.27, 1.51, 23.27], [3.0, 3.62, 22.03], [2.15, 1.54, 20.66], [3.7, 5.81, 31.05], [4.4, 0.82, 29.75], [3.7, 5.81, 28.5], [4.4, 0.82, 27.19], [3.7, 5.81, 25.89], [4.4, 0.82, 24.58], [3.69, 5.81, 23.27], [4.37, 0.82, 21.99], [3.77, 5.62, 20.77], [0.88, 4.39, 31.05], [1.58, 6.52, 29.75], [0.88, 4.38, 28.5], [1.58, 6.52, 27.19], [0.88, 4.39, 25.89], [1.58, 6.52, 24.58], [0.9, 4.39, 23.28], [1.58, 6.51, 21.95], [0.92, 4.34, 20.69]], "relaxed_positions_A": [[7.04, 0.89, 7.35], [1.76, 2.68, 7.36], [1.76, 0.89, 9.38], [7.04, 2.67, 9.86], [3.52, 0.89, 11.48], [1.76, 2.67, 12.1], [1.76, 0.9, 14.07], [7.04, 2.68, 14.09], [7.03, 0.91, 16.06], [1.75, 2.69, 16.66], [1.67, 0.93, 18.22], [3.53, 2.63, 18.85], [7.04, 4.46, 7.35], [1.76, 6.24, 7.36], [1.76, 4.46, 9.38], [7.04, 6.24, 9.86], [3.52, 4.45, 11.48], [1.76, 6.24, 12.1], [1.76, 4.46, 14.07], [7.04, 6.24, 14.09], [7.03, 4.45, 16.08], [1.73, 6.23, 16.64], [1.83, 4.44, 18.25], [3.43, 6.39, 18.65], [3.52, 0.89, 7.35], [5.28, 2.68, 7.36], [5.28, 0.89, 9.38], [3.52, 2.67, 9.86], [7.04, 0.89, 11.48], [5.28, 2.67, 12.1], [5.28, 0.9, 14.07], [3.52, 2.68, 14.09], [3.52, 0.91, 16.08], [5.28, 2.69, 16.78], [5.34, 0.88, 18.36], [7.04, 2.72, 18.84], [3.52, 4.46, 7.35], [5.28, 6.24, 7.36], [5.28, 4.46, 9.38], [3.52, 6.24, 9.86], [7.04, 4.45, 11.48], [5.28, 6.24, 12.1], [5.28, 4.46, 14.07], [3.52, 6.24, 14.09], [3.54, 4.46, 16.06], [5.29, 6.24, 16.72], [5.22, 4.51, 18.41], [0.07, 6.14, 18.79], [5.13, 2.92, 31.08], [5.83, 5.05, 29.77], [5.13, 2.91, 28.53], [5.83, 5.05, 27.21], [5.13, 2.92, 25.91], [5.83, 5.06, 24.61], [5.13, 2.92, 23.3], [5.89, 5.09, 22.07], [5.19, 2.96, 20.76], [6.54, 0.06, 31.08], [0.2, 2.2, 29.77], [6.54, 0.06, 28.53], [0.2, 2.2, 27.21], [6.54, 0.07, 25.91], [0.19, 2.21, 24.63], [6.53, 0.1, 23.28], [0.19, 2.25, 22.02], [6.47, 0.29, 20.74], [2.32, 1.49, 31.08], [3.02, 3.63, 29.77], [2.31, 1.49, 28.53], [3.02, 3.63, 27.21], [2.31, 1.49, 25.91], [3.02, 3.62, 24.62], [2.28, 1.47, 23.29], [3.02, 3.56, 22.04], [2.13, 1.51, 20.65], [3.72, 5.77, 31.08], [4.43, 0.78, 29.77], [3.72, 5.76, 28.53], [4.42, 0.78, 27.21], [3.72, 5.77, 25.91], [4.42, 0.78, 24.6], [3.72, 5.75, 23.29], [4.36, 0.76, 22.01], [3.81, 5.52, 20.81], [0.91, 4.34, 31.08], [1.61, 6.48, 29.77], [0.9, 4.34, 28.53], [1.61, 6.48, 27.21], [0.9, 4.34, 25.91], [1.6, 6.48, 24.61], [0.93, 4.35, 23.29], [1.61, 6.46, 21.92], [0.99, 4.3, 20.68]], "largest_force_eV_per_A": 0.044}, "run_times": ["structure search with the learned potential PET-MAD and D3 (93 atoms): 141 s on 16 vCPUs (AMD EPYC).", "r²SCAN+rVV10 relaxation of a slab in our DFT code, 7 runs (45 to 93 atoms): 26 to 179 s each on 16 vCPUs (AMD EPYC, Intel Xeon).", "r²SCAN+rVV10 single point of a slab in our DFT code, 7 runs (45 to 93 atoms): 37 to 155 s each on 16 vCPUs (AMD EPYC)."]}